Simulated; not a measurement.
{"formula": "Rb3LaCe2Se6", "space_group": "C2/m", "property": "altermagnetism and spin splitting", "method": {"name": "r²SCAN+rVV10", "program": "dft", "known_error": "Its classing of a given order agreed with a second analysis for all 137 antiferromagnets in our tests, so it is as sure as the calculated order and structure."}, "notes": ["These values belong to the calculated collinear order, which may well not be the real one, and another order would have others.", "The remaining notes are on the crystal's structure and ground state.", "r²SCAN leaves the 4f electron of trivalent Ce at the Fermi level, which can make an insulator a metal. A partly filled 4f shell has several states in r²SCAN, and a calculation can end in one that is up to 0.1 eV per atom above the lowest.", "r²SCAN+rVV10 can choose the wrong magnetic order, or give one to a crystal that really has none."], "caution": "The crystal's structure or ground state is in some doubt; see the notes after the results.", "structure": {"cell": {"a": 7.638, "b": 13.23, "c": 8.279, "beta": 107.91}, "sites": [["Rb", "2a", 0, 0, 0], ["Rb", "4g", 0, 0.3335, 0], ["La", "2d", 0, 0.5, 0.5], ["Ce", "4h", 0, 0.1668, 0.5], ["Se", "4i", 0.2319, 0, 0.7035], ["Se", "8j", 0.2359, 0.3321, 0.7035]], "relaxed_in": "r²SCAN+rVV10", "starting_structure": "a calculated one from the Alexandria database"}, "values": {"is_altermagnet": false, "largest_spin_moment_within_a_sphere_μB": 1.02}, "ground_state": {"method": "r²SCAN+rVV10", "program": "dft", "energy_above_hull_meV_per_atom": 0, "magnetic_order": "antiferromagnetic", "kind_of_order_is_decided_in_this_method": false}, "notes_on_the_results": {"notes": ["In the calculated order, spins are opposed in all of the Ce–Ce pairs at 4.41 Å. The real crystal's pattern can be another.", "It isn't an altermagnet, since an inversion takes one spin's atoms to the other's, which makes the two spins' bands the same at every k-point. None of the orders that were searched is one.", "The remaining notes are on the crystal's structure and ground state.", "The magnetic order is undecided, since the lowest states are too close to rank with confidence.", "The gap depends on the order: in r²SCAN+rVV10 and on the same k-points, another state, with a net moment of 2.0 μB per formula unit, has a gap that is 0.11 eV narrower.", "Beside the open 4f shell of trivalent Ce, the gap in r²SCAN+rVV10 usually opens at the 4f levels, and one of this size was typically a third of HSE06's in our tests."]}}